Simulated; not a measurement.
{"formula": "Sr2NbMoO6", "space_group": "P2_1/c", "property": "magnetic ordering temperature, exchange couplings and magnons", "method": {"name": "r²SCAN linear response, with a classical Monte Carlo", "program": "The DFT code and UppASD 6.0.2", "known_error": "On insulators it came within a fifth of the measured ordering temperature for 10 of 16 in our first test, but within a quarter for only 3 of 11 in a second, where it gave 0.5 to 5 times the measured one."}, "notes": ["These values belong to the calculated collinear order, which may well not be the real one, and another order would have others.", "The spins are turned slightly, with all the electrons free to relax, and the energy is mapped on E = −Σ J e·e over pairs of unit vectors, so a positive J favours parallel spins.", "The response is on a k-mesh of 96 points, with 212 empty bands and a smearing of 0.05 eV.", "The response leaves out the U with which the crystal was relaxed.", "The model leaves out anisotropy, which can hold a collinear order against a small gain.", "The Curie–Weiss temperature is much rougher than an ordering temperature, and can have the wrong sign where couplings compete.", "A coupling's neighbours are the number of such pairs that an atom of its first site has, on average.", "With the same couplings, quantum spins S would have mean-field and Curie–Weiss temperatures (S + 1)/S times as large as these classical ones.", "The remaining notes are on the crystal's structure and ground state.", "The gap in r²SCAN+U may be too narrow, but a U on Mo or W can also open a gap in a crystal that is really a metal.", "r²SCAN+U can choose the wrong magnetic order, or give one to a crystal that really has none."], "caution": "Some of these results are doubtful; see the notes after them.", "values": {"neel_temperature_K": null, "mean_field_temperature_K": null, "curie_weiss_temperature_K": -606, "model_keeps_the_order": false, "magnon_bandwidth_meV": null, "mean_spins_with_what_they_induce_μB": {"Mo": 2.8}, "chief_couplings": [{"pair": "Mo–Mo", "distance_Å": 5.7, "neighbours": 4, "spins": "parallel", "J_meV": -22.6}, {"pair": "Mo–Mo", "distance_Å": 5.7, "neighbours": 8, "spins": "opposed", "J_meV": -9.3}, {"pair": "Mo–Mo", "distance_Å": 8.06, "neighbours": 4, "spins": "parallel", "J_meV": 1.8}, {"pair": "Mo–Mo", "distance_Å": 8.06, "neighbours": 2, "spins": "parallel", "J_meV": 0.9}, {"pair": "Mo–Mo", "distance_Å": 9.88, "neighbours": 16, "spins": "opposed", "J_meV": -0.21}, {"pair": "Mo–Mo", "distance_Å": 9.88, "neighbours": 8, "spins": "parallel", "J_meV": -0.07}, {"pair": "Mo–Mo", "distance_Å": 11.41, "neighbours": 4, "spins": "parallel", "J_meV": 1.2}, {"pair": "Mo–Mo", "distance_Å": 11.41, "neighbours": 8, "spins": "parallel", "J_meV": 0.1}]}, "structure": {"cell": {"a": 5.701, "b": 5.706, "c": 9.868, "beta": 125.21}, "sites": [["Sr", "4e", 0.2468, 0.0238, 0.7503], ["Nb", "2a", 0, 0, 0], ["Mo", "2d", 0.5, 0, 0.5], ["O", "4e", 0.1796, 0.2255, 0.469], ["O", "4e", 0.244, 0.7117, 0.4704], ["O", "4e", 0.3009, 0.0109, 0.2428]], "relaxed_in": "r²SCAN+U (U = 2.7 eV on Mo)", "starting_structure": "a calculated one from the Alexandria database"}, "ground_state": {"method": "r²SCAN+U", "program": "dft", "energy_above_hull_meV_per_atom": 0, "magnetic_order": "antiferromagnetic"}, "notes_on_the_results": {"notes": ["In this calculation it is an insulator, with a gap of 0.48 eV. That is judged on a k-mesh, between whose points so narrow a gap may close.", "All of one atom's couplings add up to: Mo −3.63 meV. In such a sum each counts as positive where it favours this order. The model fades them out between 7 and 14 Å, and each sum is of the faded ones, though the chief couplings are given whole. Couplings that aren't listed change these sums markedly. In the model, parallel spins lie 77 meV per spin above this order, with the structure held.", "Cooled in UppASD, the model ends in another collinear order, 52 meV per spin below this order. In that state the Mo–Mo pairs at 5.70 Å that are parallel in this order have a mean cosine of −1.00, and the Mo–Mo pairs at 5.70 Å that are opposed in this order have a mean cosine of 0.00.", "In a classical Monte Carlo (UppASD) the cooled state orders at 226 K, against 390 K in mean field. Since that state isn't the collinear order that was calculated, neither of its temperatures is given as a value. Couplings from small turns may not hold so far from the calculated order, so they suggest only that turning some spins would lower it.", "The remaining notes are on the crystal's structure and ground state.", "The lowest calculated mixture of competing phases rests on the fitted energy of Mo, with which that metal's compounds are usually off by 0.1 eV for each of its atoms, and seldom by over 0.3. Alloys and other metal-rich compounds of Mo are left out in r²SCAN+U, and one of them might lower the mixture."]}, "run_times": {"this_property": ["r²SCAN single point (20 atoms, 60 k-points, spin-polarised, light settings): 11 s on 16 vCPUs (AMD EPYC).", "r²SCAN single point with exchange couplings (20 atoms, 96 k-points, spin-polarised): 4.3 min on 16 vCPUs (AMD EPYC).", "UppASD, classical Heisenberg Monte Carlo temperature scan with the model's ground state (2 spins and 86 couplings per cell, supercells of some thousands of spins): 30 s on 16 vCPUs (Intel Xeon).", "Together these used 80 vCPU-minutes."]}}